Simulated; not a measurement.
{"formula": "Ti2SnTaO8", "space_group": "Cmmm", "property": "band gap", "method": {"name": "HSE06, without phonons or spin–orbit coupling, but for the values that name the coupling", "program": "dft", "known_error": "In our tests on seven magnetic oxides of Ti or V, HSE06's gap was 0.9 to 2.2 eV wider than the measured one."}, "notes": ["Whether the gap is direct is judged in the zone of the magnetic cell, which is 4 times as large as the crystal's primitive cell and folds its bands.", "HSE06 can hold up moments and open a false gap in a compound that is really a metal, as many with one d electron or a mixed valence are.", "That is with the moments along c, and is only an estimate, since a magnet's band edges may be other states in the two methods.", "The remaining notes are on the crystal's structure and ground state.", "r²SCAN+U can choose the wrong magnetic order, or give one to a crystal that really has none.", "A U can give moments to a compound with one d electron that really has none, as it does the metal SrVO₃, and VO₂, whose ions really pair."], "caution": "The crystal's structure or ground state is in some doubt; see the notes after the results.", "structure": {"cell": {"a": 6.606, "b": 6.658, "c": 6.165}, "sites": [["Ti", "4k", 0, 0, 0.2489], ["Sn", "2b", 0.5, 0, 0], ["Ta", "2c", 0.5, 0, 0.5], ["O", "4g", 0.1933, 0, 0], ["O", "4h", 0.2, 0, 0.5], ["O", "8n", 0, 0.3004, 0.2602]], "relaxed_in": "r²SCAN+U (U = 1.4 eV on Ti)", "starting_structure": "a calculated one from the Alexandria database"}, "values": {"band_gap_eV": 1.18, "gap_type": "direct", "least_direct_gap_eV": 1.18, "band_gap_with_spin_orbit_eV": 1.18, "sizes_of_the_largest_moments_within_atomic_spheres_μB": {"Ti": 0.34}}, "ground_state": {"method": "r²SCAN+U", "program": "dft", "energy_above_hull_meV_per_atom": 66, "band_gap_eV": 0.62, "band_gap_with_spin_orbit_eV": 0.62, "magnetic_order": "antiferromagnetic"}, "notes_on_the_results": {"notes": ["Spin–orbit coupling doesn't change the gap in r²SCAN+U on this structure, and so is taken not to change HSE06's.", "The remaining notes are on the crystal's structure and ground state.", "In its magnetic order, a distortion shifts atoms by up to 0.07 Å, which is averaged out in the structure that is given."]}, "run_times": {"this_property": ["HSE06 single point with band energies (48 atoms, 18 k-points, bands at 10 k-points, spin-polarised): 1.7 min on 32 vCPUs (AMD EPYC)."]}}